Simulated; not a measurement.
{"material": "amorphous Ge₅₀Sn₁₀Te₂₃S₁₇", "family": "infrared chalcogenide glasses", "design": {"base": "Ge", "second": "Te", "second_percent": 23, "third": "Sn", "third_percent": 10, "fourth": "S", "fourth_percent": 17}, "nominal_atomic_percent": {"Ge": 50.0, "S": 17.0, "Sn": 10.0, "Te": 23.0}, "method": "One cell of this glass, which learned potentials quenched from the melt and DFT then relaxed. One cell's values scatter about the glass's. The melts were cooled under a load, which was chosen to bring six trial glasses near their measured densities. So fast a quench leaves more disorder than a real glass has, and the composition may really crystallise or unmix. The cells were relaxed in r²SCAN+rVV10 at one k-point, without spin, first by VASP and then more tightly by our DFT code, which moved this cell's atoms by up to 0.19 Å. The density, the neighbours, the spectrum and HSE06's levels are our DFT code's, of the cells as it left them. The moduli, the formation energy and any dielectric constant are VASP's, of the cells as VASP had left them. A cell counts as relaxed if no force is over 0.15 eV/Å. A learned potential proposes how the ions follow a strain or a field, and directions in which it slides are pinned. That can leave one cell's modulus a fifth too high. The moduli are Voigt's averages, an upper bound. Neighbours are counted within 0.4 Å of the sum of their covalent radii but not across four-membered rings, and their means are over the atoms. The mean bond length averages each kind of bond's median. The formation energy is from the elements' crystals and molecules, whose runs had their own cutoff and k-meshes, with no correction. The electrons' responses are plain r²SCAN's. The spectrum is our DFT code's, of independent electrons on a 2×2×2 mesh, with the empty bands raised by HSE06's shift. Tauc's line is fitted where α is 100,000 to 400,000 per cm. The index is at 1550 nm, from that spectrum alone. The index leaves out the defects' absorption, below the Tauc gap or under 0.25 eV in r²SCAN. A nearly gapless cell's index can be a fifth from the others'. In plain r²SCAN this cell's gap is 0.56 eV at Γ, but 0.23 eV on the spectrum's mesh, so a gap at Γ overstates its band gap.", "check_against_measurements": {"summary": "Against measurements on chalcogenide films and glasses, this method's mean error, and its root-mean-square error in a change, were: density 3% low and 4% (32 cases, and 1 with no value); Young's modulus 14% low and 20% (32 cases); index 7% high and 11% (18 cases); dielectric constant κ 4% high and 24% (8 cases, and 2 with no value); Tauc gap 22% low and 29% (27 cases). Over amorphous materials of all sorts, they were 1% high and 2% for 50 bond lengths, and 1% high and 13% for 53 coordination numbers. Between like materials the Tauc gap did no better than predicting no change. There were too few cases to judge dielectric constant κ. No formation energy or thermal conductivity was compared. The check didn't have our DFT code's relaxation, spectra and levels, so the errors with those are untested.", "properties": {"density": {"bar": "met", "least_change_taken_as_resolved": "10%"}, "Young's modulus": {"bar": "missed, with an error in a change of 20%, against a bar of 13% and 44% for predicting no change", "least_change_taken_as_resolved": "22%"}, "refractive index": {"bar": "missed, with an error in a change of 11%, against a bar of 3.5% and 22% for predicting no change", "least_change_taken_as_resolved": "13%"}, "mean bond length": {"bar": "missed, with an error in a change of 2.7% among films, against a bar of 2% and 22% for predicting no change", "least_change_taken_as_resolved": "4%"}, "mean coordination number": {"bar": "missed, with an error in a change of 13% (15% among films), against a bar of 10% and 69% for predicting no change", "least_change_taken_as_resolved": "17%"}}, "failed": {"Tauc gap, between like materials": "an error in a change of 29%, against a bar of 9% and 24% for predicting no change"}}, "atoms_in_the_cell": {"Ge": 50, "S": 17, "Sn": 10, "Te": 23}, "density_g_per_cm3": 5.128, "youngs_modulus_gpa": null, "mean_coordination": 3.16, "mean_bond_length_angstrom": 2.594, "formation_energy_ev_per_atom": -0.02, "refractive_index": null, "tauc_gap_ev": 0.532, "bulk_modulus_gpa": null, "shear_modulus_gpa": null, "hse06_gap_between_levels_at_gamma_ev": 0.756, "failures": ["It gave no response to a field. As VASP had left it, its gap in r²SCAN is under 0.25 eV on the spectrum's finer mesh, which is too narrow for a finite field, and its response is left out."], "structure_from_the_learned_potential": {"cubic_cell_side_angstrom": 13.89, "positions_angstrom": {"Ge": [[9.628, 0.508, 1.024], [5.949, 4.652, 5.423], [7.274, 12.249, 9.235], [13.87, 12.351, 11.634], [3.72, 7.182, 3.747], [4.478, 0.949, 7.539], [11.262, 12.529, 8.93], [6.692, 8.153, 6.873], [2.754, 0.091, 10.067], [9.267, 6.825, 10.955], [12.159, 11.881, 13.392], [2.325, 12.192, 6.327], [13.725, 12.091, 9.132], [9.702, 12.36, 13.432], [8.976, 9.06, 7.566], [3.528, 11.684, 10.574], [13.005, 2.473, 11.205], [2.374, 2.535, 1.708], [4.749, 9.652, 7.215], [6.095, 6.32, 3.66], [3.026, 9.869, 9.02], [3.02, 12.355, 1.946], [9.483, 8.225, 3.744], [3.552, 5.683, 8.922], [6.694, 8.809, 11.064], [5.69, 5.951, 7.556], [2.199, 1.858, 4.122], [1.356, 8.253, 12.404], [1.341, 13.796, 8.042], [9.334, 4.676, 2.97], [12.333, 2.857, 13.615], [8.805, 4.679, 7.809], [9.148, 2.134, 10.077], [7.135, 8.371, 4.417], [10.539, 4.547, 13.453], [3.746, 3.525, 5.084], [4.971, 9.916, 0.74], [12.583, 13.394, 1.401], [9.374, 10.875, 9.229], [11.649, 1.716, 1.765], [0.601, 9.8, 8.548], [8.3, 0.521, 8.353], [0.267, 5.102, 3.15], [2.26, 5.425, 4.653], [0.415, 3.883, 0.832], [13.504, 11.413, 3.547], [0.72, 9.468, 2.275], [8.639, 11.491, 3.277], [5.863, 11.25, 11.175], [8.009, 3.356, 5.806]], "S": [[10.851, 5.626, 1.546], [7.312, 5.33, 1.936], [3.813, 4.344, 1.852], [3.555, 3.182, 7.348], [4.67, 1.203, 9.848], [11.319, 6.274, 12.098], [8.808, 10.864, 1.004], [8.275, 1.822, 13.629], [10.46, 3.497, 8.798], [6.061, 12.433, 13.072], [13.866, 1.676, 7.619], [11.483, 12.396, 3.147], [6.982, 4.874, 9.131], [9.555, 6.142, 4.7], [0.019, 11.868, 5.766], [0.768, 13.171, 2.443], [6.886, 1.579, 6.908]], "Sn": [[9.824, 8.369, 0.907], [6.037, 2.777, 1.459], [7.822, 13.779, 11.938], [8.246, 4.059, 11.918], [1.379, 3.603, 8.71], [13.492, 1.357, 5.022], [4.241, 5.844, 13.424], [10.105, 2.237, 4.19], [13.117, 5.464, 10.357], [0.041, 9.078, 6.002]], "Te": [[1.348, 5.093, 12.515], [6.641, 7.968, 13.627], [3.661, 13.568, 4.341], [3.034, 9.445, 5.132], [12.553, 4.108, 4.997], [3.015, 7.979, 1.359], [5.983, 10.476, 3.272], [5.516, 3.368, 12.485], [2.066, 11.042, 12.679], [11.095, 0.502, 10.958], [3.608, 7.893, 10.68], [13.126, 7.489, 3.317], [10.308, 13.687, 6.804], [1.109, 0.882, 12.09], [3.814, 0.643, 0.518], [12.715, 9.449, 0.317], [13.342, 8.533, 10.485], [7.904, 0.196, 2.996], [9.424, 9.586, 11.496], [6.029, 11.906, 6.908], [1.463, 6.212, 7.116], [10.632, 9.696, 5.621], [10.296, 6.9, 8.391]]}}, "structure_relaxed_by_dft": {"cubic_cell_side_angstrom": 13.902, "positions_angstrom": {"Ge": [[9.55, 0.514, 0.735], [5.886, 4.622, 5.412], [7.377, 12.309, 9.237], [0.075, 12.395, 11.762], [3.617, 7.068, 3.721], [4.572, 1.001, 7.425], [11.343, 12.534, 8.973], [6.75, 8.155, 6.827], [2.8, 0.083, 10.028], [9.456, 6.846, 10.806], [12.116, 11.886, 13.382], [2.247, 12.128, 6.427], [13.808, 12.061, 9.256], [9.515, 12.339, 13.101], [9.064, 9.053, 7.43], [3.718, 11.753, 10.622], [13.046, 2.393, 11.0], [2.193, 2.462, 1.749], [4.865, 9.698, 7.276], [5.997, 6.298, 3.67], [3.179, 9.891, 9.128], [2.826, 12.217, 2.193], [9.358, 8.08, 3.578], [3.845, 5.619, 9.288], [6.832, 8.955, 11.11], [5.729, 5.968, 7.537], [2.116, 1.935, 4.201], [1.335, 8.322, 12.532], [1.283, 13.771, 8.08], [9.111, 4.503, 2.685], [12.411, 2.855, 13.416], [8.94, 4.718, 7.707], [9.191, 2.278, 10.098], [7.053, 8.386, 4.345], [10.575, 4.459, 13.08], [3.532, 3.731, 5.163], [5.135, 9.979, 0.738], [12.535, 13.406, 1.389], [9.445, 10.872, 9.122], [11.59, 1.729, 1.532], [0.757, 9.775, 8.57], [8.377, 0.583, 8.417], [0.289, 5.067, 3.225], [1.955, 5.677, 4.976], [0.331, 3.932, 0.792], [13.272, 11.34, 3.602], [0.647, 9.372, 2.518], [8.93, 11.554, 3.254], [6.088, 11.431, 11.3], [8.05, 3.373, 5.7]], "S": [[10.543, 5.46, 1.233], [6.999, 5.278, 1.851], [3.659, 4.256, 1.974], [3.682, 3.216, 7.404], [4.69, 1.252, 9.769], [11.407, 6.393, 12.094], [9.014, 10.926, 0.992], [8.186, 2.164, 13.801], [10.573, 3.484, 8.705], [6.288, 12.677, 13.171], [0.046, 1.755, 7.756], [11.369, 12.611, 3.244], [7.137, 4.959, 9.07], [9.472, 5.95, 4.412], [13.876, 11.626, 5.809], [0.604, 13.113, 2.614], [6.963, 1.57, 6.901]], "Sn": [[9.828, 8.419, 0.741], [5.838, 2.648, 1.535], [6.936, 0.839, 11.858], [8.06, 4.191, 11.93], [1.726, 3.317, 9.125], [13.479, 1.37, 5.175], [4.26, 5.695, 13.734], [10.184, 2.166, 3.984], [13.281, 5.609, 10.392], [0.265, 8.892, 5.982]], "Te": [[1.468, 5.163, 12.601], [6.805, 8.063, 13.674], [3.522, 13.582, 4.488], [3.172, 9.376, 5.189], [12.475, 4.071, 4.998], [3.117, 8.087, 1.341], [6.041, 10.539, 3.243], [5.03, 2.942, 12.582], [2.182, 11.088, 12.693], [11.009, 0.491, 10.999], [3.756, 7.954, 10.813], [12.892, 7.34, 3.035], [10.397, 13.772, 6.869], [1.214, 0.95, 12.043], [3.605, 0.429, 0.737], [12.902, 9.503, 0.314], [13.408, 8.632, 10.535], [7.966, 0.147, 2.83], [9.632, 9.508, 11.365], [6.167, 11.935, 6.91], [1.509, 5.994, 7.903], [10.691, 9.454, 5.411], [10.463, 6.938, 8.233]]}}, "structure_as_vasp_had_left_it": {"cubic_cell_side_angstrom": 13.91, "positions_angstrom": {"Ge": [[9.551, 0.517, 0.736], [5.92, 4.602, 5.405], [7.392, 12.323, 9.249], [0.076, 12.399, 11.784], [3.633, 7.096, 3.746], [4.574, 0.996, 7.449], [11.349, 12.548, 8.984], [6.74, 8.167, 6.814], [2.806, 0.094, 10.054], [9.481, 6.836, 10.799], [12.111, 11.866, 13.383], [2.236, 12.135, 6.444], [13.815, 12.082, 9.279], [9.5, 12.349, 13.096], [9.054, 9.055, 7.434], [3.729, 11.769, 10.65], [13.062, 2.403, 11.015], [2.182, 2.463, 1.748], [4.863, 9.723, 7.272], [6.009, 6.292, 3.669], [3.188, 9.915, 9.137], [2.839, 12.212, 2.191], [9.377, 8.101, 3.569], [3.782, 5.618, 9.184], [6.84, 8.967, 11.091], [5.732, 5.972, 7.509], [2.097, 1.916, 4.201], [1.367, 8.291, 12.528], [1.292, 13.785, 8.102], [9.131, 4.508, 2.683], [12.435, 2.868, 13.432], [8.942, 4.727, 7.728], [9.196, 2.282, 10.129], [7.059, 8.393, 4.331], [10.586, 4.462, 13.094], [3.578, 3.672, 5.151], [5.143, 9.94, 0.689], [12.533, 13.389, 1.382], [9.457, 10.876, 9.119], [11.61, 1.717, 1.53], [0.76, 9.808, 8.587], [8.394, 0.593, 8.435], [0.257, 5.043, 3.283], [2.017, 5.608, 4.949], [0.348, 3.974, 0.782], [13.306, 11.366, 3.606], [0.654, 9.372, 2.543], [8.855, 11.521, 3.225], [6.103, 11.446, 11.318], [8.088, 3.362, 5.713]], "S": [[10.577, 5.479, 1.239], [7.001, 5.278, 1.842], [3.655, 4.249, 2.013], [3.665, 3.214, 7.409], [4.696, 1.269, 9.795], [11.444, 6.384, 12.085], [8.975, 10.912, 0.955], [8.186, 2.183, 13.825], [10.581, 3.516, 8.756], [6.298, 12.698, 13.192], [0.028, 1.743, 7.764], [11.374, 12.566, 3.223], [7.127, 4.998, 9.081], [9.473, 5.968, 4.414], [13.857, 11.702, 5.825], [0.615, 13.132, 2.596], [6.972, 1.586, 6.927]], "Sn": [[9.866, 8.42, 0.725], [5.84, 2.639, 1.553], [6.944, 0.855, 11.873], [8.062, 4.212, 11.947], [1.675, 3.363, 9.116], [13.461, 1.354, 5.189], [4.307, 5.701, 13.785], [10.214, 2.152, 3.988], [13.308, 5.6, 10.394], [0.192, 8.955, 6.01]], "Te": [[1.508, 5.161, 12.562], [6.822, 8.022, 13.64], [3.516, 13.579, 4.501], [3.134, 9.388, 5.207], [12.45, 4.066, 5.069], [3.121, 8.069, 1.345], [6.016, 10.533, 3.211], [5.035, 2.954, 12.597], [2.187, 11.087, 12.713], [11.026, 0.494, 11.019], [3.74, 7.937, 10.784], [12.906, 7.351, 3.129], [10.41, 13.797, 6.874], [1.217, 0.96, 12.069], [3.619, 0.43, 0.741], [12.907, 9.485, 0.332], [13.431, 8.632, 10.544], [7.967, 0.142, 2.836], [9.643, 9.505, 11.366], [6.18, 11.961, 6.915], [1.457, 6.003, 7.729], [10.674, 9.504, 5.418], [10.478, 6.948, 8.219]]}}, "notes_on_the_results": {"why_null": "Values of refractive_index that aren't known to be sound are left out. Values of youngs_modulus_gpa, bulk_modulus_gpa and shear_modulus_gpa that aren't known to be sound are left out."}, "run_times": ["melt and quench on a learned NEP in LAMMPS, and an anneal on PET-MAD-S 1.6, 6 runs (100 atoms): 841 to 1,203 s each on 4 vCPUs (AMD EPYC, Intel Xeon).", "r²SCAN+rVV10 relaxation in our DFT code, 6 runs (100 atoms): 65 to 121 s each on 8 vCPUs (AMD EPYC).", "r²SCAN optical spectrum and HSE06 levels in our DFT code, 6 runs (100 atoms): 90 to 162 s each on 16 vCPUs (AMD EPYC)."]}